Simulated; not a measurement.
{"formula": "CaMg14Cu", "space_group": "Amm2", "property": "Bader charges", "method": {"name": "r²SCAN, with Bader's analysis of an all-electron density by linearised augmented plane waves (LAPW), on the structure that was relaxed by PAW", "program": "The DFT code, after a first analysis in the DFT code", "known_error": "LAPW is used since a first analysis by PAW showed a very flat density between the atoms. There a small change of the density can create, remove or multiply the electrons outside the atoms, and the DFT code warns that even a small error or strain can change an atom's charge by over 1 e. We give no figure for LAPW's own error, and these values are for one functional, one volume and one k-mesh, and for its default basis. A larger basis can still change or remove a faint maximum."}, "notes": ["Sites are numbered by element in the order of the structure's list, and are given only where an element's atoms differ by 0.05 e or more.", "A Bader charge is not an oxidation state: in a salt it's usually smaller, and in an alloy it also counts how the atoms share the space.", "Our own script averages the atoms' charges, and gives any maximum of the density on a bond between two like atoms of a non-metal or metalloid to those atoms.", "Electrons between the atoms, as in an electride, count as an atom's unless the density has a maximum there."], "caution": "The crystal's structure or ground state is in some doubt; see the notes after the results.", "values": {"mean_charges_e": {"Ca": 1.19, "Mg": 0.14, "Cu": -2.8}, "charges_of_unlike_sites_e": {"Mg1": -0.36, "Mg2": 0.35, "Mg3": 0.9, "Mg4": -0.69, "Mg5": 0.22, "Mg6": 0.09, "Mg7": 0.23}, "mean_basin_volumes_Å3": {"Ca": 15.4, "Mg": 21.5, "Cu": 43.6}, "electrons_outside_the_atoms_per_formula_unit": 0.33}, "structure": {"cell": {"a": 10.227, "b": 6.245, "c": 11.355}, "sites": [["Ca", "2a", 0, 0, 0], ["Mg", "2b", 0.5, 0, 0.0171], ["Mg", "2b", 0.5, 0, 0.5137], ["Mg", "4c", 0.2223, 0, 0.3651], ["Mg", "4c", 0.2619, 0, 0.849], ["Mg", "4d", 0, 0.2396, 0.7482], ["Mg", "4e", 0.5, 0.2442, 0.2658], ["Mg", "8f", 0.2511, 0.2463, 0.6042], ["Cu", "2a", 0, 0, 0.5356]], "relaxed_in": "r²SCAN", "starting_structure": "a calculated one from the Alexandria database"}, "ground_state": {"method": "r²SCAN", "program": "dft", "energy_above_hull_meV_per_atom": 75, "magnetic_order": "none"}, "notes_on_the_results": {"notes": ["The density has maxima away from the nuclei, whose 0.33 electrons per formula unit belong to no atom.", "The cell's one such maximum is faint: on the way to a nearby nucleus the density falls by only 0.44%. The charges of a formula unit's atoms add up to the electrons outside the atoms, and so depend on it too.", "Without the faint maxima, the charge of one of Mg's sites would be about 0.17 e lower, by a rough estimate that shares each maximum equally among its nearest atoms.", "A run by PAW on the same build, with a cutoff of 700 eV, has 0.33 electrons per formula unit outside the atoms, and the same charges within 0.03 e.", "The remaining notes are on the crystal's structure and ground state.", "Learned potentials relaxed some other structures of this formula and put them higher, and DFT didn't calculate them, so one may still be lower."]}, "run_times": {"this_property": ["r²SCAN single point with Bader charges (16 atoms, 648 k-points): 41 s on 16 vCPUs (AMD EPYC).", "r²SCAN all-electron LAPW single point with Bader charges (16 atoms, 648 k-points): 5.9 min on 4 vCPUs (Intel Xeon).", "r²SCAN single point with Bader charges (16 atoms, 648 k-points, 700 eV cutoff): 3.9 min on 4 vCPUs (Intel Xeon).", "Together these used 50 vCPU-minutes."]}}